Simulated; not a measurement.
{"material": "amorphous Nd₀.₉Si₀.₁O₁.₅₅ on GaN", "family": "amorphous insulators on GaN and silicon carbide", "design": {"channel": "GaN", "host": "Nd", "guest": "Si", "share": 0.1, "nitrogen": 0}, "what": "one periodic stack of amorphous Nd₀.₉Si₀.₁O₁.₅₅ and GaN(0001), with two interfaces", "formula": "Ga120Nd36H18N120O71Si4", "method": "Quenched from the melt with the learned potential PET-MAD, and partly relaxed in r²SCAN (our DFT code) with the channel's inner planes held. The barriers use this stack's line-up, HSE06 edges for the channel, and dielectric-dependent PBE0 edges for the vibrating glass. The channel is two mirrored halves, whose backs are capped with hydrogen and face each other across a gap.", "check_against_measurements": {"summary": "Barriers for holes were compared with 18 photoemission values from three groups, mostly of simple oxides on GaN. A change of insulator within one group's values was 0.63 eV off, against 1.03 eV for predicting no change, but among the metal oxides alone it was hardly better than predicting no change. Barriers for electrons failed the same check (1.6 eV off, no better than no change), and oxynitrides, the interface's own dipole and the other properties are unchecked.", "properties": {"barrier for holes": {"bar": "missed, with an error in a change of 0.63 eV, where 0.5 was allowed and predicting no change gives 1.03", "least_change_taken_as_resolved": "0.65 eV"}}, "failed": {"barrier for electrons": "an error in a change of 1.63 eV, against a bar of 0.50 and 1.60 for predicting no change"}}, "known_limit": "Against 12 measured cases on GaN and SiC, ten of this method's conduction edges were within about 0.8 eV, as often high as low. MgO's was about 3 eV too low, and that of an oxide of Al and Ti 1.5 eV too high. So a change in the barrier for electrons between insulators was no better than predicting none. Where our DFT code holds a lanthanide's 4f shell in the core, it uses pslibrary's PAW files with an added f projector. That projector was set by agreement with VASP, so a repeat in VASP isn't wholly independent.", "caveats": ["The learned potential treated Nd as La. DFT has Nd with its 4f shell in the core, so the edges leave out any 4f levels.", "By our own rule, a cell is partly crystallised if its cations' strongest Bragg peak is over half a perfect crystal's. Glassy ones have 0.15 to 0.4 of it, and some lie between.", "The hybrid's gaps of these glasses can miss those of real films by about 2 eV either way. Silica's is 9.9 eV against a measured 8.9 (Afanas'ev and Stesmans, 2000), and MgO's barriers on GaN are 2.3 eV for holes and 0.1 for electrons, against a measured 1.2 and 2.8 (Supardan and colleagues, 2019)."], "quench_ps": 13.8, "partly_crystallised": false, "strongest_bragg_peak_of_the_cations": 0.306, "barriers_ev": {"electrons": 1.728, "holes": 0.409}, "r2scan_gap_at_one_k_point_ev": 2.415, "largest_force_left_ev_angstrom": 0.213, "structure_from_learned_potential": {"lattice_angstrom": [[9.567, 5.524, 0.0], [-9.567, 5.524, 0.0], [0.0, 0.0, 48.586]], "sites_fractional": [["Ga", 0.9975, 0.4963, 0.5688], ["Ga", 0.1666, 0.8365, 0.5689], ["Ga", 0.0037, 0.9993, 0.5794], ["Ga", 0.1705, 0.3312, 0.5787], ["Ga", 0.3261, 0.6607, 0.576], ["Ga", 0.3391, 0.1715, 0.5799], ["Ga", 0.5001, 0.503, 0.5781], ["Ga", 0.6736, 0.8319, 0.578], ["Ga", 0.4969, 0.9872, 0.5784], ["Ga", 0.6646, 0.3274, 0.5778], ["Ga", 0.8351, 0.6624, 0.5804], ["Ga", 0.8375, 0.1635, 0.5764], ["N", 0.1624, 0.6668, 0.562], ["N", 0.3369, 0.0019, 0.5648], ["N", 0.1697, 0.1651, 0.5651], ["N", 0.3302, 0.4961, 0.564], ["N", 0.5001, 0.8242, 0.5642], ["N", 0.5023, 0.3353, 0.5646], ["N", 0.6723, 0.6647, 0.5648], ["N", 0.8387, 0.9989, 0.5642], ["N", 0.6659, 0.1589, 0.5651], ["N", 0.8307, 0.4964, 0.5642], ["N", 0.9967, 0.8301, 0.5642], ["N", 0.0038, 0.3323, 0.564], ["Ga", 0.168, 0.6669, 0.5214], ["Ga", 0.3368, 0.0037, 0.5235], ["Ga", 0.1672, 0.1661, 0.5248], ["Ga", 0.3333, 0.4987, 0.524], ["Ga", 0.5011, 0.8326, 0.5242], ["Ga", 0.4999, 0.334, 0.5245], ["Ga", 0.6669, 0.6662, 0.5246], ["Ga", 0.8338, 0.999, 0.5241], ["Ga", 0.6666, 0.1657, 0.5245], ["Ga", 0.8302, 0.5, 0.5233], ["Ga", 0.9965, 0.8329, 0.5234], ["Ga", 0.0009, 0.3307, 0.5229], ["N", 0.0, 0.5, 0.5109], ["N", 0.1667, 0.8333, 0.5109], ["N", 0.0, 0.0, 0.5109], ["N", 0.1667, 0.3333, 0.5109], ["N", 0.3333, 0.6667, 0.5109], ["N", 0.3333, 0.1667, 0.5109], ["N", 0.5, 0.5, 0.5109], ["N", 0.6667, 0.8333, 0.5109], ["N", 0.5, 0.0, 0.5109], ["N", 0.6667, 0.3333, 0.5109], ["N", 0.8333, 0.6667, 0.5109], ["N", 0.8333, 0.1667, 0.5109], ["Ga", 0.0, 0.5, 0.4706], ["Ga", 0.1667, 0.8333, 0.4706], ["Ga", 0.0, 0.0, 0.4706], ["Ga", 0.1667, 0.3333, 0.4706], ["Ga", 0.3333, 0.6667, 0.4706], ["Ga", 0.3333, 0.1667, 0.4706], ["Ga", 0.5, 0.5, 0.4706], ["Ga", 0.6667, 0.8333, 0.4706], ["Ga", 0.5, 0.0, 0.4706], ["Ga", 0.6667, 0.3333, 0.4706], ["Ga", 0.8333, 0.6667, 0.4706], ["Ga", 0.8333, 0.1667, 0.4706], ["N", 0.1667, 0.6667, 0.4574], ["N", 0.3333, 1.0, 0.4574], ["N", 0.1667, 0.1667, 0.4574], ["N", 0.3333, 0.5, 0.4574], ["N", 0.5, 0.8333, 0.4574], ["N", 0.5, 0.3333, 0.4574], ["N", 0.6667, 0.6667, 0.4574], ["N", 0.8333, 1.0, 0.4574], ["N", 0.6667, 0.1667, 0.4574], ["N", 0.8333, 0.5, 0.4574], ["N", 0.0, 0.8333, 0.4574], ["N", 1.0, 0.3333, 0.4574], ["Ga", 0.1667, 0.6667, 0.4171], ["Ga", 0.3333, 1.0, 0.4171], ["Ga", 0.1667, 0.1667, 0.4171], ["Ga", 0.3333, 0.5, 0.4171], ["Ga", 0.5, 0.8333, 0.4171], ["Ga", 0.5, 0.3333, 0.4171], ["Ga", 0.6667, 0.6667, 0.4171], ["Ga", 0.8333, 1.0, 0.4171], ["Ga", 0.6667, 0.1667, 0.4171], ["Ga", 0.8333, 0.5, 0.4171], ["Ga", 0.0, 0.8333, 0.4171], ["Ga", 1.0, 0.3333, 0.4171], ["N", 0.0, 0.5, 0.4039], ["N", 0.1667, 0.8333, 0.4039], ["N", 0.0, 0.0, 0.4039], ["N", 0.1667, 0.3333, 0.4039], ["N", 0.3333, 0.6667, 0.4039], ["N", 0.3333, 0.1667, 0.4039], ["N", 0.5, 0.5, 0.4039], ["N", 0.6667, 0.8333, 0.4039], ["N", 0.5, 0.0, 0.4039], ["N", 0.6667, 0.3333, 0.4039], ["N", 0.8333, 0.6667, 0.4039], ["N", 0.8333, 0.1667, 0.4039], ["Ga", 0.0, 0.5, 0.3637], ["Ga", 0.1667, 0.8333, 0.3637], ["Ga", 0.0, 0.0, 0.3637], ["Ga", 0.1667, 0.3333, 0.3637], ["Ga", 0.3333, 0.6667, 0.3637], ["Ga", 0.3333, 0.1667, 0.3637], ["Ga", 0.5, 0.5, 0.3637], ["Ga", 0.6667, 0.8333, 0.3637], ["Ga", 0.5, 0.0, 0.3637], ["Ga", 0.6667, 0.3333, 0.3637], ["Ga", 0.8333, 0.6667, 0.3637], ["Ga", 0.8333, 0.1667, 0.3637], ["N", 0.1667, 0.6667, 0.3505], ["N", 0.3333, 1.0, 0.3505], ["N", 0.1667, 0.1667, 0.3505], ["N", 0.3333, 0.5, 0.3505], ["N", 0.5, 0.8333, 0.3505], ["N", 0.5, 0.3333, 0.3505], ["N", 0.6667, 0.6667, 0.3505], ["N", 0.8333, 1.0, 0.3505], ["N", 0.6667, 0.1667, 0.3505], ["N", 0.8333, 0.5, 0.3505], ["N", 0.0, 0.8333, 0.3505], ["N", 1.0, 0.3333, 0.3505], ["H", 0.3333, 1.0, 0.3295], ["H", 0.1667, 0.1667, 0.3295], ["H", 0.3333, 0.5, 0.3295], ["H", 0.5, 0.8333, 0.3295], ["H", 0.6667, 0.6667, 0.3295], ["H", 0.6667, 0.1667, 0.3295], ["H", 0.8333, 0.5, 0.3295], ["H", 0.0, 0.8333, 0.3295], ["H", 1.0, 0.3333, 0.3295], ["Ga", 0.0005, 0.5151, 0.0063], ["Ga", 0.1491, 0.8145, 0.0072], ["Ga", 0.9954, 0.9904, 0.0014], ["Ga", 0.1695, 0.3444, 0.9978], ["Ga", 0.331, 0.6721, 0.9997], ["Ga", 0.3225, 0.1596, 0.9969], ["Ga", 0.5082, 0.5004, 0.9975], ["Ga", 0.6641, 0.8317, 0.9986], ["Ga", 0.4972, 0.9989, 0.9969], ["Ga", 0.6712, 0.3313, 0.9987], ["Ga", 0.8494, 0.6623, 0.0049], ["Ga", 0.8358, 0.1682, 0.9964], ["N", 0.1738, 0.6648, 0.0182], ["N", 0.3234, 0.9919, 0.0111], ["N", 0.1616, 0.1691, 0.0112], ["N", 0.3416, 0.5059, 0.0112], ["N", 0.5001, 0.8352, 0.0123], ["N", 0.4963, 0.3257, 0.0104], ["N", 0.6761, 0.6669, 0.0114], ["N", 0.8317, 0.0004, 0.0119], ["N", 0.666, 0.1624, 0.0113], ["N", 0.8231, 0.4885, 0.0172], ["N", 0.9976, 0.8354, 0.0181], ["N", 0.9997, 0.3401, 0.0116], ["Ga", 0.1687, 0.6662, 0.0568], ["Ga", 0.3343, 0.0009, 0.0529], ["Ga", 0.1667, 0.1675, 0.0525], ["Ga", 0.3346, 0.5009, 0.0524], ["Ga", 0.5, 0.8341, 0.0528], ["Ga", 0.4999, 0.3325, 0.0521], ["Ga", 0.6669, 0.6669, 0.053], ["Ga", 0.8325, 0.0002, 0.0527], ["Ga", 0.6671, 0.1661, 0.0522], ["Ga", 0.8309, 0.4977, 0.0561], ["Ga", 0.9993, 0.8344, 0.0568], ["Ga", 0.9996, 0.3323, 0.0529], ["N", 0.0, 0.5, 0.0666], ["N", 0.1667, 0.8333, 0.0666], ["N", 0.0, 0.0, 0.0666], ["N", 0.1667, 0.3333, 0.0666], ["N", 0.3333, 0.6667, 0.0666], ["N", 0.3333, 0.1667, 0.0666], ["N", 0.5, 0.5, 0.0666], ["N", 0.6667, 0.8333, 0.0666], ["N", 0.5, 0.0, 0.0666], ["N", 0.6667, 0.3333, 0.0666], ["N", 0.8333, 0.6667, 0.0666], ["N", 0.8333, 0.1667, 0.0666], ["Ga", 0.0, 0.5, 0.1069], ["Ga", 0.1667, 0.8333, 0.1069], ["Ga", 0.0, 0.0, 0.1069], ["Ga", 0.1667, 0.3333, 0.1069], ["Ga", 0.3333, 0.6667, 0.1069], ["Ga", 0.3333, 0.1667, 0.1069], ["Ga", 0.5, 0.5, 0.1069], ["Ga", 0.6667, 0.8333, 0.1069], ["Ga", 0.5, 0.0, 0.1069], ["Ga", 0.6667, 0.3333, 0.1069], ["Ga", 0.8333, 0.6667, 0.1069], ["Ga", 0.8333, 0.1667, 0.1069], ["N", 0.1667, 0.6667, 0.1201], ["N", 0.3333, 1.0, 0.1201], ["N", 0.1667, 0.1667, 0.1201], ["N", 0.3333, 0.5, 0.1201], ["N", 0.5, 0.8333, 0.1201], ["N", 0.5, 0.3333, 0.1201], ["N", 0.6667, 0.6667, 0.1201], ["N", 0.8333, 1.0, 0.1201], ["N", 0.6667, 0.1667, 0.1201], ["N", 0.8333, 0.5, 0.1201], ["N", 0.0, 0.8333, 0.1201], ["N", 1.0, 0.3333, 0.1201], ["Ga", 0.1667, 0.6667, 0.1604], ["Ga", 0.3333, 1.0, 0.1604], ["Ga", 0.1667, 0.1667, 0.1604], ["Ga", 0.3333, 0.5, 0.1604], ["Ga", 0.5, 0.8333, 0.1604], ["Ga", 0.5, 0.3333, 0.1604], ["Ga", 0.6667, 0.6667, 0.1604], ["Ga", 0.8333, 1.0, 0.1604], ["Ga", 0.6667, 0.1667, 0.1604], ["Ga", 0.8333, 0.5, 0.1604], ["Ga", 0.0, 0.8333, 0.1604], ["Ga", 1.0, 0.3333, 0.1604], ["N", 0.0, 0.5, 0.1735], ["N", 0.1667, 0.8333, 0.1735], ["N", 0.0, 0.0, 0.1735], ["N", 0.1667, 0.3333, 0.1735], ["N", 0.3333, 0.6667, 0.1735], ["N", 0.3333, 0.1667, 0.1735], ["N", 0.5, 0.5, 0.1735], ["N", 0.6667, 0.8333, 0.1735], ["N", 0.5, 0.0, 0.1735], ["N", 0.6667, 0.3333, 0.1735], ["N", 0.8333, 0.6667, 0.1735], ["N", 0.8333, 0.1667, 0.1735], ["Ga", 0.0, 0.5, 0.2138], ["Ga", 0.1667, 0.8333, 0.2138], ["Ga", 0.0, 0.0, 0.2138], ["Ga", 0.1667, 0.3333, 0.2138], ["Ga", 0.3333, 0.6667, 0.2138], ["Ga", 0.3333, 0.1667, 0.2138], ["Ga", 0.5, 0.5, 0.2138], ["Ga", 0.6667, 0.8333, 0.2138], ["Ga", 0.5, 0.0, 0.2138], ["Ga", 0.6667, 0.3333, 0.2138], ["Ga", 0.8333, 0.6667, 0.2138], ["Ga", 0.8333, 0.1667, 0.2138], ["N", 0.1667, 0.6667, 0.227], ["N", 0.3333, 1.0, 0.227], ["N", 0.1667, 0.1667, 0.227], ["N", 0.3333, 0.5, 0.227], ["N", 0.5, 0.8333, 0.227], ["N", 0.5, 0.3333, 0.227], ["N", 0.6667, 0.6667, 0.227], ["N", 0.8333, 1.0, 0.227], ["N", 0.6667, 0.1667, 0.227], ["N", 0.8333, 0.5, 0.227], ["N", 0.0, 0.8333, 0.227], ["N", 1.0, 0.3333, 0.227], ["H", 0.3333, 1.0, 0.248], ["H", 0.1667, 0.1667, 0.248], ["H", 0.3333, 0.5, 0.248], ["H", 0.5, 0.8333, 0.248], ["H", 0.6667, 0.6667, 0.248], ["H", 0.6667, 0.1667, 0.248], ["H", 0.8333, 0.5, 0.248], ["H", 0.0, 0.8333, 0.248], ["H", 1.0, 0.3333, 0.248], ["O", 0.1031, 0.6469, 0.8467], ["Nd", 0.6493, 0.9805, 0.9299], ["O", 0.7079, 0.7854, 0.8397], ["O", 0.6077, 0.4035, 0.7378], ["Nd", 0.9474, 0.646, 0.8816], ["Nd", 0.7807, 0.6781, 0.7999], ["O", 0.2479, 0.1155, 0.7274], ["O", 0.0048, 0.2992, 0.8431], ["Nd", 0.4733, 0.7198, 0.6374], ["Si", 0.6916, 0.3448, 0.7567], ["O", 0.0495, 0.8834, 0.8621], ["O", 0.004, 0.1843, 0.6617], ["Nd", 0.1899, 0.1237, 0.6487], ["O", 0.5358, 0.5103, 0.8096], ["Nd", 0.3259, 0.6629, 0.7112], ["O", 0.5375, 0.841, 0.7868], ["O", 0.1337, 0.7772, 0.7226], ["Nd", 0.4351, 0.2722, 0.797], ["Nd", 0.2272, 0.8588, 0.9457], ["O", 0.0061, 0.1119, 0.7557], ["O", 0.3581, 0.1907, 0.6172], ["O", 0.0211, 0.9814, 0.6163], ["O", 0.9994, 0.6737, 0.792], ["Nd", 0.2109, 0.3028, 0.7326], ["O", 0.4088, 0.52, 0.7263], ["O", 0.9873, 0.678, 0.9274], ["Nd", 0.3563, 0.5706, 0.7943], ["O", 0.2732, 0.9937, 0.7807], ["O", 0.9832, 0.3969, 0.6448], ["O", 0.2848, 0.6871, 0.7594], ["O", 0.4836, 0.774, 0.9077], ["Nd", 0.6564, 0.1274, 0.6385], ["O", 0.5711, 0.1801, 0.7617], ["Nd", 0.5715, 0.5619, 0.8612], ["O", 0.7167, 0.0445, 0.8754], ["O", 0.279, 0.3283, 0.7799], ["Nd", 0.6208, 0.9374, 0.8293], ["O", 0.8631, 0.6575, 0.6177], ["O", 0.8255, 0.3637, 0.7395], ["O", 0.2785, 0.6855, 0.9637], ["Nd", 0.378, 0.5766, 0.9358], ["O", 0.968, 0.5886, 0.6863], ["Nd", 0.064, 0.931, 0.7517], ["O", 0.5329, 0.508, 0.9593], ["Nd", 0.7623, 0.9796, 0.758], ["O", 0.595, 0.8206, 0.7192], ["Nd", 0.7052, 0.2517, 0.8722], ["Si", 0.0298, 0.7525, 0.6959], ["Nd", 0.1547, 0.8668, 0.8201], ["O", 0.9943, 0.9318, 0.9651], ["O", 0.7194, 0.3687, 0.9616], ["O", 0.413, 0.4344, 0.8984], ["Nd", 0.8002, 0.7405, 0.9407], ["O", 0.0006, 0.6602, 0.9806], ["O", 0.6947, 0.8375, 0.6155], ["Nd", 0.8782, 0.9434, 0.8743], ["O", 0.6701, 0.3186, 0.615], ["O", 0.177, 0.5241, 0.905], ["Nd", 0.5134, 0.3065, 0.9369], ["O", 0.0993, 0.4442, 0.7891], ["O", 0.9964, 0.933, 0.8006], ["O", 0.6435, 0.8117, 0.9608], ["O", 0.7782, 0.7737, 0.7589], ["O", 0.2691, 0.6469, 0.6115], ["Nd", 0.6536, 0.6307, 0.7175], ["Nd", 0.3219, 0.7478, 0.874], ["O", 0.8669, 0.1723, 0.6145], ["Si", 0.6129, 0.9566, 0.7017], ["O", 0.7662, 0.6976, 0.8929], ["O", 0.8497, 0.9514, 0.92], ["O", 0.4899, 0.5251, 0.6152], ["O", 0.4724, 0.9627, 0.7117], ["O", 0.6117, 0.931, 0.669], ["Nd", 0.843, 0.8145, 0.6461], ["O", 0.6377, 0.6354, 0.6688], ["Nd", 0.051, 0.1756, 0.8046], ["O", 0.3649, 0.5813, 0.8458], ["Nd", 0.8935, 0.3314, 0.6939], ["O", 0.7374, 0.4235, 0.7863], ["O", 0.17, 0.3662, 0.9599], ["Nd", 0.5675, 0.4121, 0.6436], ["O", 0.3013, 0.1452, 0.9582], ["Nd", 0.2775, 0.0813, 0.876], ["O", 0.0964, 0.8464, 0.6676], ["O", 0.7537, 0.0905, 0.7134], ["Nd", 0.9499, 0.4564, 0.8205], ["Nd", 0.9634, 0.4531, 0.9415], ["O", 0.2795, 0.1833, 0.8333], ["O", 0.387, 0.2734, 0.6752], ["Nd", 0.4714, 0.1899, 0.7085], ["Nd", 0.1895, 0.3764, 0.8736], ["O", 0.2829, 0.6718, 0.6668], ["O", 0.4854, 0.9519, 0.6153], ["O", 0.911, 0.7877, 0.7068], ["O", 0.658, 0.2664, 0.6761], ["Si", 0.0046, 0.2686, 0.6342], ["O", 0.7634, 0.4749, 0.85], ["O", 0.8058, 0.0837, 0.8019], ["O", 0.5101, 0.2025, 0.895], ["O", 0.1082, 0.4436, 0.7189], ["Nd", 0.0437, 0.5611, 0.7541], ["Nd", 0.4142, 0.9283, 0.7614], ["O", 0.2558, 0.8842, 0.9013], ["O", 0.8604, 0.1745, 0.9582], ["O", 0.8498, 0.3988, 0.9025], ["O", 0.1153, 0.1469, 0.8935], ["Nd", 0.0994, 0.644, 0.6418], ["Nd", 0.0604, 0.138, 0.941], ["O", 0.1458, 0.3079, 0.6168], ["O", 0.4812, 0.0018, 0.959], ["O", 0.398, 0.9367, 0.8415]]}, "structure_after_r2scan": {"lattice_angstrom": [[9.567, 5.524, 0.0], [-9.567, 5.524, 0.0], [0.0, 0.0, 48.586]], "sites_fractional": [["Ga", 0.9977, 0.4983, 0.57], ["Ga", 0.1669, 0.8374, 0.5706], ["Ga", 0.0037, 0.9996, 0.58], ["Ga", 0.1692, 0.333, 0.579], ["Ga", 0.3277, 0.663, 0.578], ["Ga", 0.3373, 0.1745, 0.5805], ["Ga", 0.4992, 0.5065, 0.5786], ["Ga", 0.6729, 0.8342, 0.5793], ["Ga", 0.4987, 0.9911, 0.58], ["Ga", 0.6631, 0.3295, 0.5789], ["Ga", 0.8346, 0.6629, 0.5803], ["Ga", 0.8376, 0.166, 0.5778], ["N", 0.1639, 0.6679, 0.5627], ["N", 0.337, 0.0039, 0.5655], ["N", 0.1681, 0.1667, 0.5652], ["N", 0.329, 0.4987, 0.5643], ["N", 0.5, 0.827, 0.565], ["N", 0.5015, 0.338, 0.5649], ["N", 0.6723, 0.6679, 0.5649], ["N", 0.8386, 0.0016, 0.5649], ["N", 0.667, 0.1624, 0.5657], ["N", 0.8301, 0.4965, 0.5643], ["N", 0.9973, 0.8308, 0.5641], ["N", 0.0024, 0.3336, 0.5641], ["Ga", 0.1682, 0.6672, 0.5223], ["Ga", 0.3368, 0.0038, 0.5243], ["Ga", 0.1671, 0.1664, 0.5252], ["Ga", 0.333, 0.4993, 0.5245], ["Ga", 0.501, 0.8328, 0.525], ["Ga", 0.4998, 0.3344, 0.525], ["Ga", 0.667, 0.6669, 0.5251], ["Ga", 0.8339, 0.9995, 0.5249], ["Ga", 0.6667, 0.166, 0.5252], ["Ga", 0.8301, 0.4998, 0.5238], ["Ga", 0.997, 0.8331, 0.5239], ["Ga", 0.0006, 0.3309, 0.5235], ["N", 0.0, 0.5, 0.5109], ["N", 0.1667, 0.8333, 0.5109], ["N", 0.0, 0.0, 0.5109], ["N", 0.1667, 0.3333, 0.5109], ["N", 0.3333, 0.6667, 0.5109], ["N", 0.3333, 0.1667, 0.5109], ["N", 0.5, 0.5, 0.5109], ["N", 0.6667, 0.8333, 0.5109], ["N", 0.5, 0.0, 0.5109], ["N", 0.6667, 0.3333, 0.5109], ["N", 0.8333, 0.6667, 0.5109], ["N", 0.8333, 0.1667, 0.5109], ["Ga", 0.0, 0.5, 0.4706], ["Ga", 0.1667, 0.8333, 0.4706], ["Ga", 0.0, 0.0, 0.4706], ["Ga", 0.1667, 0.3333, 0.4706], ["Ga", 0.3333, 0.6667, 0.4706], ["Ga", 0.3333, 0.1667, 0.4706], ["Ga", 0.5, 0.5, 0.4706], ["Ga", 0.6667, 0.8333, 0.4706], ["Ga", 0.5, 0.0, 0.4706], ["Ga", 0.6667, 0.3333, 0.4706], ["Ga", 0.8333, 0.6667, 0.4706], ["Ga", 0.8333, 0.1667, 0.4706], ["N", 0.1667, 0.6667, 0.4574], ["N", 0.3333, 1.0, 0.4574], ["N", 0.1667, 0.1667, 0.4574], ["N", 0.3333, 0.5, 0.4574], ["N", 0.5, 0.8333, 0.4574], ["N", 0.5, 0.3333, 0.4574], ["N", 0.6667, 0.6667, 0.4574], ["N", 0.8333, 1.0, 0.4574], ["N", 0.6667, 0.1667, 0.4574], ["N", 0.8333, 0.5, 0.4574], ["N", 0.0, 0.8333, 0.4574], ["N", 1.0, 0.3333, 0.4574], ["Ga", 0.1667, 0.6667, 0.4171], ["Ga", 0.3333, 1.0, 0.4171], ["Ga", 0.1667, 0.1667, 0.4171], ["Ga", 0.3333, 0.5, 0.4171], ["Ga", 0.5, 0.8333, 0.4171], ["Ga", 0.5, 0.3333, 0.4171], ["Ga", 0.6667, 0.6667, 0.4171], ["Ga", 0.8333, 1.0, 0.4171], ["Ga", 0.6667, 0.1667, 0.4171], ["Ga", 0.8333, 0.5, 0.4171], ["Ga", 0.0, 0.8333, 0.4171], ["Ga", 1.0, 0.3333, 0.4171], ["N", 0.0, 0.5, 0.4039], ["N", 0.1667, 0.8333, 0.4039], ["N", 0.0, 0.0, 0.4039], ["N", 0.1667, 0.3333, 0.4039], ["N", 0.3333, 0.6667, 0.4039], ["N", 0.3333, 0.1667, 0.4039], ["N", 0.5, 0.5, 0.4039], ["N", 0.6667, 0.8333, 0.4039], ["N", 0.5, 0.0, 0.4039], ["N", 0.6667, 0.3333, 0.4039], ["N", 0.8333, 0.6667, 0.4039], ["N", 0.8333, 0.1667, 0.4039], ["Ga", 0.0, 0.5, 0.3637], ["Ga", 0.1667, 0.8333, 0.3637], ["Ga", 0.0, 0.0, 0.3637], ["Ga", 0.1667, 0.3333, 0.3637], ["Ga", 0.3333, 0.6667, 0.3637], ["Ga", 0.3333, 0.1667, 0.3637], ["Ga", 0.5, 0.5, 0.3637], ["Ga", 0.6667, 0.8333, 0.3637], ["Ga", 0.5, 0.0, 0.3637], ["Ga", 0.6667, 0.3333, 0.3637], ["Ga", 0.8333, 0.6667, 0.3637], ["Ga", 0.8333, 0.1667, 0.3637], ["N", 0.1667, 0.6667, 0.3505], ["N", 0.3333, 1.0, 0.3505], ["N", 0.1667, 0.1667, 0.3505], ["N", 0.3333, 0.5, 0.3505], ["N", 0.5, 0.8333, 0.3505], ["N", 0.5, 0.3333, 0.3505], ["N", 0.6667, 0.6667, 0.3505], ["N", 0.8333, 1.0, 0.3505], ["N", 0.6667, 0.1667, 0.3505], ["N", 0.8333, 0.5, 0.3505], ["N", 0.0, 0.8333, 0.3505], ["N", 1.0, 0.3333, 0.3505], ["H", 0.3333, 1.0, 0.3295], ["H", 0.1667, 0.1667, 0.3295], ["H", 0.3333, 0.5, 0.3295], ["H", 0.5, 0.8333, 0.3295], ["H", 0.6667, 0.6667, 0.3295], ["H", 0.6667, 0.1667, 0.3295], ["H", 0.8333, 0.5, 0.3295], ["H", 0.0, 0.8333, 0.3295], ["H", 1.0, 0.3333, 0.3295], ["Ga", 0.9954, 0.5117, 0.0059], ["Ga", 0.1472, 0.8126, 0.0046], ["Ga", 0.9981, 0.9947, 0.0007], ["Ga", 0.1698, 0.3499, 0.9971], ["Ga", 0.3294, 0.675, 0.9985], ["Ga", 0.3247, 0.162, 0.9964], ["Ga", 0.5046, 0.5017, 0.9977], ["Ga", 0.6653, 0.8321, 0.997], ["Ga", 0.5021, 0.0003, 0.9963], ["Ga", 0.6703, 0.333, 0.9988], ["Ga", 0.8458, 0.6606, 0.0042], ["Ga", 0.8351, 0.1674, 0.996], ["N", 0.1706, 0.6641, 0.0173], ["N", 0.3241, 0.9914, 0.0099], ["N", 0.1642, 0.1732, 0.0107], ["N", 0.3399, 0.5093, 0.0114], ["N", 0.5015, 0.8352, 0.0117], ["N", 0.4954, 0.3276, 0.0108], ["N", 0.6744, 0.6673, 0.0113], ["N", 0.8318, 0.9993, 0.0118], ["N", 0.6671, 0.1642, 0.0114], ["N", 0.8223, 0.4899, 0.0175], ["N", 0.9973, 0.8351, 0.0168], ["N", 0.9981, 0.3393, 0.0116], ["Ga", 0.1686, 0.6666, 0.056], ["Ga", 0.3337, 0.0001, 0.0521], ["Ga", 0.1671, 0.1684, 0.0521], ["Ga", 0.3342, 0.5016, 0.0522], ["Ga", 0.5003, 0.834, 0.0522], ["Ga", 0.4996, 0.3327, 0.0519], ["Ga", 0.6671, 0.6672, 0.0526], ["Ga", 0.8322, 0.9998, 0.0523], ["Ga", 0.6673, 0.1663, 0.052], ["Ga", 0.8309, 0.498, 0.056], ["Ga", 0.9996, 0.8344, 0.0557], ["Ga", 0.9993, 0.3323, 0.0527], ["N", 0.0, 0.5, 0.0666], ["N", 0.1667, 0.8333, 0.0666], ["N", 0.0, 0.0, 0.0666], ["N", 0.1667, 0.3333, 0.0666], ["N", 0.3333, 0.6667, 0.0666], ["N", 0.3333, 0.1667, 0.0666], ["N", 0.5, 0.5, 0.0666], ["N", 0.6667, 0.8333, 0.0666], ["N", 0.5, 0.0, 0.0666], ["N", 0.6667, 0.3333, 0.0666], ["N", 0.8333, 0.6667, 0.0666], ["N", 0.8333, 0.1667, 0.0666], ["Ga", 0.0, 0.5, 0.1069], ["Ga", 0.1667, 0.8333, 0.1069], ["Ga", 0.0, 0.0, 0.1069], ["Ga", 0.1667, 0.3333, 0.1069], ["Ga", 0.3333, 0.6667, 0.1069], ["Ga", 0.3333, 0.1667, 0.1069], ["Ga", 0.5, 0.5, 0.1069], ["Ga", 0.6667, 0.8333, 0.1069], ["Ga", 0.5, 0.0, 0.1069], ["Ga", 0.6667, 0.3333, 0.1069], ["Ga", 0.8333, 0.6667, 0.1069], ["Ga", 0.8333, 0.1667, 0.1069], ["N", 0.1667, 0.6667, 0.1201], ["N", 0.3333, 1.0, 0.1201], ["N", 0.1667, 0.1667, 0.1201], ["N", 0.3333, 0.5, 0.1201], ["N", 0.5, 0.8333, 0.1201], ["N", 0.5, 0.3333, 0.1201], ["N", 0.6667, 0.6667, 0.1201], ["N", 0.8333, 1.0, 0.1201], ["N", 0.6667, 0.1667, 0.1201], ["N", 0.8333, 0.5, 0.1201], ["N", 0.0, 0.8333, 0.1201], ["N", 1.0, 0.3333, 0.1201], ["Ga", 0.1667, 0.6667, 0.1604], ["Ga", 0.3333, 1.0, 0.1604], ["Ga", 0.1667, 0.1667, 0.1604], ["Ga", 0.3333, 0.5, 0.1604], ["Ga", 0.5, 0.8333, 0.1604], ["Ga", 0.5, 0.3333, 0.1604], ["Ga", 0.6667, 0.6667, 0.1604], ["Ga", 0.8333, 1.0, 0.1604], ["Ga", 0.6667, 0.1667, 0.1604], ["Ga", 0.8333, 0.5, 0.1604], ["Ga", 0.0, 0.8333, 0.1604], ["Ga", 1.0, 0.3333, 0.1604], ["N", 0.0, 0.5, 0.1735], ["N", 0.1667, 0.8333, 0.1735], ["N", 0.0, 0.0, 0.1735], ["N", 0.1667, 0.3333, 0.1735], ["N", 0.3333, 0.6667, 0.1735], ["N", 0.3333, 0.1667, 0.1735], ["N", 0.5, 0.5, 0.1735], ["N", 0.6667, 0.8333, 0.1735], ["N", 0.5, 0.0, 0.1735], ["N", 0.6667, 0.3333, 0.1735], ["N", 0.8333, 0.6667, 0.1735], ["N", 0.8333, 0.1667, 0.1735], ["Ga", 0.0, 0.5, 0.2138], ["Ga", 0.1667, 0.8333, 0.2138], ["Ga", 0.0, 0.0, 0.2138], ["Ga", 0.1667, 0.3333, 0.2138], ["Ga", 0.3333, 0.6667, 0.2138], ["Ga", 0.3333, 0.1667, 0.2138], ["Ga", 0.5, 0.5, 0.2138], ["Ga", 0.6667, 0.8333, 0.2138], ["Ga", 0.5, 0.0, 0.2138], ["Ga", 0.6667, 0.3333, 0.2138], ["Ga", 0.8333, 0.6667, 0.2138], ["Ga", 0.8333, 0.1667, 0.2138], ["N", 0.1667, 0.6667, 0.227], ["N", 0.3333, 1.0, 0.227], ["N", 0.1667, 0.1667, 0.227], ["N", 0.3333, 0.5, 0.227], ["N", 0.5, 0.8333, 0.227], ["N", 0.5, 0.3333, 0.227], ["N", 0.6667, 0.6667, 0.227], ["N", 0.8333, 1.0, 0.227], ["N", 0.6667, 0.1667, 0.227], ["N", 0.8333, 0.5, 0.227], ["N", 0.0, 0.8333, 0.227], ["N", 1.0, 0.3333, 0.227], ["H", 0.3333, 1.0, 0.248], ["H", 0.1667, 0.1667, 0.248], ["H", 0.3333, 0.5, 0.248], ["H", 0.5, 0.8333, 0.248], ["H", 0.6667, 0.6667, 0.248], ["H", 0.6667, 0.1667, 0.248], ["H", 0.8333, 0.5, 0.248], ["H", 0.0, 0.8333, 0.248], ["H", 1.0, 0.3333, 0.248], ["O", 0.1316, 0.6934, 0.8498], ["Nd", 0.6641, 0.9888, 0.9271], ["O", 0.733, 0.8224, 0.8406], ["O", 0.6195, 0.4303, 0.7292], ["Nd", 0.9623, 0.6716, 0.8813], ["Nd", 0.7941, 0.7106, 0.7993], ["O", 0.2588, 0.1543, 0.7288], ["O", 0.0219, 0.3295, 0.8432], ["Nd", 0.4826, 0.7324, 0.6405], ["Si", 0.6917, 0.3873, 0.7543], ["O", 0.0809, 0.9227, 0.8664], ["O", 0.0141, 0.1727, 0.6604], ["Nd", 0.1843, 0.1096, 0.6502], ["O", 0.5484, 0.545, 0.8149], ["Nd", 0.3476, 0.697, 0.7164], ["O", 0.5702, 0.8516, 0.7868], ["O", 0.091, 0.7966, 0.7248], ["Nd", 0.4572, 0.3121, 0.7988], ["Nd", 0.2639, 0.9059, 0.9433], ["O", 0.0198, 0.1446, 0.7564], ["O", 0.3508, 0.1998, 0.6174], ["O", 0.0202, 0.9771, 0.6164], ["O", 0.008, 0.7036, 0.7955], ["Nd", 0.2208, 0.3369, 0.7366], ["O", 0.4225, 0.5606, 0.7376], ["O", 0.0337, 0.7317, 0.9263], ["Nd", 0.3783, 0.6025, 0.7915], ["O", 0.2844, 0.0173, 0.7818], ["O", 0.9906, 0.3955, 0.6505], ["O", 0.2989, 0.7407, 0.7607], ["O", 0.517, 0.781, 0.9021], ["Nd", 0.6635, 0.1436, 0.6405], ["O", 0.5697, 0.2255, 0.762], ["Nd", 0.5709, 0.61, 0.8626], ["O", 0.7303, 0.0719, 0.8767], ["O", 0.2894, 0.3523, 0.7833], ["Nd", 0.6534, 0.9714, 0.8283], ["O", 0.8591, 0.654, 0.6172], ["O", 0.8382, 0.4069, 0.7427], ["O", 0.2831, 0.6986, 0.9623], ["Nd", 0.4026, 0.6046, 0.9338], ["O", 0.9698, 0.5997, 0.6872], ["Nd", 0.0927, 0.9738, 0.755], ["O", 0.5181, 0.5101, 0.9597], ["Nd", 0.7804, 0.9962, 0.7571], ["O", 0.6103, 0.8447, 0.7197], ["Nd", 0.7379, 0.2908, 0.8754], ["Si", 0.0141, 0.7623, 0.6947], ["Nd", 0.1739, 0.912, 0.8224], ["O", 0.0119, 0.9538, 0.9642], ["O", 0.7141, 0.3773, 0.9625], ["O", 0.4133, 0.4561, 0.8982], ["Nd", 0.8298, 0.7722, 0.9387], ["O", 0.9955, 0.6549, 0.9792], ["O", 0.6952, 0.8452, 0.6166], ["Nd", 0.9017, 0.9684, 0.8736], ["O", 0.6594, 0.3226, 0.6161], ["O", 0.2025, 0.5685, 0.9066], ["Nd", 0.5249, 0.3283, 0.9378], ["O", 0.1225, 0.4802, 0.7883], ["O", 0.0151, 0.9785, 0.8042], ["O", 0.6508, 0.8128, 0.959], ["O", 0.8132, 0.8047, 0.7568], ["O", 0.277, 0.6596, 0.6136], ["Nd", 0.6575, 0.656, 0.7163], ["Nd", 0.3512, 0.7904, 0.8711], ["O", 0.8667, 0.1865, 0.6161], ["Si", 0.6193, 0.9831, 0.7045], ["O", 0.7867, 0.7218, 0.8924], ["O", 0.865, 0.9716, 0.9192], ["O", 0.4894, 0.5369, 0.615], ["O", 0.4813, 0.9835, 0.7188], ["O", 0.6039, 0.9559, 0.6718], ["Nd", 0.8392, 0.8042, 0.6449], ["O", 0.6111, 0.6389, 0.6684], ["Nd", 0.0528, 0.2163, 0.8029], ["O", 0.3649, 0.604, 0.8476], ["Nd", 0.892, 0.3582, 0.698], ["O", 0.7128, 0.477, 0.782], ["O", 0.1694, 0.3826, 0.9595], ["Nd", 0.5459, 0.4091, 0.6434], ["O", 0.3166, 0.1497, 0.9573], ["Nd", 0.3008, 0.1343, 0.88], ["O", 0.1045, 0.8547, 0.6673], ["O", 0.7626, 0.116, 0.7161], ["Nd", 0.9943, 0.5089, 0.8228], ["Nd", 0.0304, 0.5249, 0.9401], ["O", 0.3287, 0.1819, 0.8358], ["O", 0.3833, 0.2668, 0.6743], ["Nd", 0.4726, 0.2033, 0.7097], ["Nd", 0.1976, 0.4142, 0.8755], ["O", 0.3004, 0.6866, 0.6711], ["O", 0.4947, 0.9658, 0.6168], ["O", 0.88, 0.7859, 0.6949], ["O", 0.6648, 0.2716, 0.6785], ["Si", 0.0089, 0.2703, 0.6362], ["O", 0.8083, 0.4898, 0.8493], ["O", 0.8126, 0.1213, 0.7984], ["O", 0.5393, 0.2549, 0.8951], ["O", 0.1228, 0.4799, 0.7219], ["Nd", 0.0588, 0.5998, 0.7555], ["Nd", 0.4487, 0.9687, 0.7697], ["O", 0.3237, 0.9469, 0.9006], ["O", 0.8582, 0.158, 0.9586], ["O", 0.89, 0.444, 0.904], ["O", 0.1239, 0.1854, 0.8942], ["Nd", 0.1173, 0.6444, 0.647], ["Nd", 0.0601, 0.1565, 0.9406], ["O", 0.1448, 0.3201, 0.6166], ["O", 0.5019, 0.006, 0.9583], ["O", 0.4247, 0.9334, 0.8318]]}, "definitions": "The barrier for holes is the channel's valence edge less the insulator's, and that for electrons is the insulator's conduction edge less the channel's. By our own rule, the glass's valence edge passes over one filled level for every 20 anions, which in oxides usually puts it 0.2 to 0.7 eV under the highest, and with nitrogen can put it further. Its conduction edge passes over up to as many empty levels that are spread over fewer than ten atoms.", "run_times": ["r²SCAN and HSE06 on the channel's crystal in our DFT code (4 atoms): 11 s on 16 vCPUs (Intel Xeon).", "melt, quench and vibrations of the glass with PET-MAD, 6 runs (97 atoms): 2,297 to 3,322 s each on 4 vCPUs (AMD EPYC).", "r²SCAN relaxation of the glass in our DFT code, 6 runs (97 atoms): 269 to 788 s each on 16 vCPUs (Intel Xeon).", "levels of the glass in our DFT code, once with HSE06 and twice with dielectric-dependent PBE0, 6 runs (97 atoms): 354 to 674 s each on 16 vCPUs (Intel Xeon).", "melt and quench of the insulator on the channel with PET-MAD, 10 runs (279 atoms): 1,305 to 2,362 s each on 16 vCPUs (AMD EPYC).", "r²SCAN relaxation of the stack in our DFT code, 10 runs (369 atoms): 672 to 2,217 s each on 16 vCPUs (Intel Xeon)."]}